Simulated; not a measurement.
{"formula": "SiC", "space_group": "R3m", "property": "effective masses", "method": {"name": "HSE06 with spin–orbit coupling for the holes and without phonons, as the bare bands' conductivity masses, averaged over each edge's carriers at 300 K", "program": "our DFT code", "known_error": "In our tests on 15 crystals without moments and with gaps over 1 eV, HSE06's electron masses were typically 10% from the measured ones, while holes' are less sure."}, "notes": ["Coordinates of k are in the reciprocal axes of the conventional cell.", "The remaining notes are on the crystal's structure and ground state.", "The gap in r²SCAN is typically 20 to 30% too narrow, by our tests."], "caution": "Some of these results are doubtful; see the notes after them.", "values": {"electron_mass_mₑ": 0.51, "electron_mass_in_the_lightest_direction_mₑ": 0.35, "electron_mass_in_the_heaviest_direction_mₑ": 5.8, "electron_density_of_states_mass_mₑ": 1.2, "effective_density_of_conduction_states_at_300_K_per_cm3": 3.3e+19, "hole_mass_mₑ": 1.6, "hole_mass_in_the_lightest_direction_mₑ": 1.3, "hole_mass_in_the_heaviest_direction_mₑ": 2.9, "hole_density_of_states_mass_mₑ": 1.9, "effective_density_of_valence_states_at_300_K_per_cm3": 6.4e+19}, "measured": ["Measured on SiC (alpha, wurtzite, P63mc): electron mass 0.6 m_e (300 K).", "Measured on SiC (α, P63mc): electron mass 0.6 m_e (averaged effective mass).", "Measured on SiC (6H, P63mc): hole mass 1 m_e.", "Measured on SiC (α, P63mc): hole mass 1 m_e (weighted average).", "Measured on SiC (α, hexagonal, P63mc): hole mass 1 m_e."], "structure": {"cell": {"a": 3.078, "c": 219.052}, "sites": [["Si", "3a", 0, 0, 0], ["Si", "3a", 0, 0, 0.023], ["Si", "3a", 0, 0, 0.046], ["Si", "3a", 0, 0, 0.092], ["Si", "3a", 0, 0, 0.115], ["Si", "3a", 0, 0, 0.1609], ["Si", "3a", 0, 0, 0.1839], ["Si", "3a", 0, 0, 0.2299], ["Si", "3a", 0, 0, 0.2529], ["Si", "3a", 0, 0, 0.2989], ["Si", "3a", 0, 0, 0.3219], ["Si", "3a", 0, 0, 0.3678], ["Si", "3a", 0, 0, 0.4023], ["Si", "3a", 0, 0, 0.4368], ["Si", "3a", 0, 0, 0.4713], ["Si", "3a", 0, 0, 0.5058], ["Si", "3a", 0, 0, 0.5402], ["Si", "3a", 0, 0, 0.5747], ["Si", "3a", 0, 0, 0.6092], ["Si", "3a", 0, 0, 0.6437], ["Si", "3a", 0, 0, 0.6782], ["Si", "3a", 0, 0, 0.7241], ["Si", "3a", 0, 0, 0.7471], ["Si", "3a", 0, 0, 0.7931], ["Si", "3a", 0, 0, 0.8161], ["Si", "3a", 0, 0, 0.8621], ["Si", "3a", 0, 0, 0.8851], ["Si", "3a", 0, 0, 0.931], ["Si", "3a", 0, 0, 0.954], ["C", "3a", 0, 0, 0.0086], ["C", "3a", 0, 0, 0.0316], ["C", "3a", 0, 0, 0.0546], ["C", "3a", 0, 0, 0.1006], ["C", "3a", 0, 0, 0.1236], ["C", "3a", 0, 0, 0.1695], ["C", "3a", 0, 0, 0.1925], ["C", "3a", 0, 0, 0.2385], ["C", "3a", 0, 0, 0.2615], ["C", "3a", 0, 0, 0.3075], ["C", "3a", 0, 0, 0.3305], ["C", "3a", 0, 0, 0.3765], ["C", "3a", 0, 0, 0.411], ["C", "3a", 0, 0, 0.4454], ["C", "3a", 0, 0, 0.4799], ["C", "3a", 0, 0, 0.5144], ["C", "3a", 0, 0, 0.5489], ["C", "3a", 0, 0, 0.5834], ["C", "3a", 0, 0, 0.6179], ["C", "3a", 0, 0, 0.6523], ["C", "3a", 0, 0, 0.6868], ["C", "3a", 0, 0, 0.7328], ["C", "3a", 0, 0, 0.7558], ["C", "3a", 0, 0, 0.8017], ["C", "3a", 0, 0, 0.8247], ["C", "3a", 0, 0, 0.8707], ["C", "3a", 0, 0, 0.8937], ["C", "3a", 0, 0, 0.9397], ["C", "3a", 0, 0, 0.9627]], "relaxed_in": "r²SCAN", "starting_structure": "a calculated one from the Materials Project"}, "ground_state": {"method": "r²SCAN", "program": "our DFT code", "energy_above_hull_meV_per_atom": 0, "magnetic_order": "none"}, "notes_on_the_results": {"notes": ["Electrons at 300 K, from our DFT code's levels in HSE06, without spin–orbit coupling, which in r²SCAN hardly moves the levels near the edge. The sums are on a k-mesh of 13,824 points, which is filled where there are carriers. HSE06's levels were found at 75 distinct points, and give a gap of 2.88 eV. The electrons lie in three valleys at the zone-boundary point k = (0.5, 0, 0.5).", "Over all their valleys, the conductivity mass is 0.35 mₑ in the ab plane and 5.76 along c, with a harmonic mean of 0.51. The density-of-states mass is 1.20 mₑ, and so the complexity factor is 3.6, which is that mass over the conductivity mass's harmonic mean in all three directions, both unrounded, to the power 3/2. Among the calculated states within 0.1 eV of the edge, the next band lies at least 0.02 eV higher at the same wavevector.", "Holes at 300 K, from our DFT code's levels in HSE06, with spin–orbit coupling. The sums are on a k-mesh of 16,200 points, which is filled where there are carriers. HSE06's levels were found at 232 distinct points, and give a gap of 2.88 eV. The holes lie in one valley at Γ.", "Over all their valleys, the conductivity mass is 1.28 mₑ in the ab plane and 2.92 along c, with a harmonic mean of 1.57. The density-of-states mass is 1.86 mₑ, and so the complexity factor is 1.3, which is that mass over the conductivity mass's harmonic mean in all three directions, both unrounded, to the power 3/2. Somewhere among the calculated states within 0.1 eV of the edge, the band meets the next.", "The remaining notes are on the crystal's structure and ground state.", "Another structure of this formula is level with the crystal within the error of its estimate. The estimate rests on a stored DFT result in VASP's r²SCAN, shifted by a fit to the scale of our DFT code's r²SCAN. Only the shift depends on a structure that a learned potential relaxed."]}, "run_times": {"this_property": ["Our DFT code, HSE06 single point with band energies, 5 runs (58 atoms): from 4.0 min (49 k-points, bands at 3 k-points) to 20 min (49 k-points, bands at 25 k-points) on 32 vCPUs, summing to 66 min.", "Our DFT code, r²SCAN single point with band energies, 13 runs (58 atoms, 49 k-points): from 17 s (bands at 25 k-points) to 73 s (bands at 50 k-points) on 32 vCPUs, summing to 8.1 min.", "Our DFT code, r²SCAN+SOC single point with band energies, 23 runs (58 atoms, 49 k-points): from 95 s (bands at 9 k-points) to 8.7 min (bands at 33 k-points) on 32 vCPUs, summing to 1.8 h.", "Our DFT code, HSE06+SOC single point with band energies, 33 runs (58 atoms, 49 k-points): from 41 min (bands at 6 k-points) to 3.9 h (bands at 8 k-points) on 16 vCPUs, summing to 71 h.", "Together these used 1234 vCPU-hours."]}}